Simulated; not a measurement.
{"formula": "LaNbO4", "space_group": "I4_1/a", "property": "band gap", "method": {"name": "HSE06, without phonons or spin–orbit coupling, but for the values that name the coupling", "program": "dft", "known_error": "In our tests on 35 oxides of early transition metals to which it gave over 4 eV, HSE06's gap was always wider than the measured one, mostly an edge of absorption, by 1.0 eV on average."}, "notes": ["HSE06's band edges were sought on its k-mesh, at points where the ground state's bands lie at or near their edges, and where its own levels pointed to a narrower gap. So a place that symmetry doesn't fix is usually taken from those bands, and is only rough.", "Coordinates of k are in the reciprocal axes of the conventional cell."], "values": {"band_gap_eV": 5.78, "gap_type": "indirect", "valence_top_at": "near k = (0.02, 0.34, 1)", "conduction_bottom_at": "near k = (0.42, 0.51, 0.34)", "least_direct_gap_eV": 5.85, "least_direct_gap_at": "zone-boundary point k = (0, 0, 1)", "band_gap_with_spin_orbit_eV": 5.77}, "measured": ["Measured on LaNbO4 (monoclinic fergusonite, C2/c): band gap 4.35 eV (powder, UV-vis diffuse reflectance).", "Measured on LaNbO4 (C2/c): optical gap 4.35 eV (from a fit that allows for excitons, at an unstated temperature, by diffuse reflectance, on a powder)."], "structure": {"origin_choice": 2, "cell": {"a": 5.406, "c": 11.625}, "sites": [["La", "4a", 0, 0.25, 0.125], ["Nb", "4b", 0, 0.25, 0.625], ["O", "16f", 0.1609, 0.0067, 0.7109]], "relaxed_in": "r²SCAN", "starting_structure": "a calculated one from the Materials Project"}, "ground_state": {"method": "r²SCAN", "program": "dft", "energy_above_hull_meV_per_atom": 0, "band_gap_eV": 4.68, "magnetic_order": "none"}, "notes_on_the_results": {"notes": ["The gap with spin–orbit coupling is HSE06's, less the 0.01 eV that the coupling takes from the gap in r²SCAN on this structure."]}, "run_times": {"this_property": ["HSE06 single point with band energies (12 atoms, 32 k-points, bands at 4 k-points): 32 s on 16 vCPUs (AMD EPYC).", "r²SCAN+SOC single point with band energies (12 atoms, 75 k-points, with a search for the band edges): 1.8 min on 16 vCPUs (Intel Xeon).", "Together these used 37 vCPU-minutes.", "Of these, the runs added for a study of the band edges with spin–orbit coupling used 29 vCPU-minutes."]}}